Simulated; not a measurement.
{"formula": "Ag3RuO4", "space_group": "P4_122", "property": "relaxed structure and formation energy", "method": {"name": "r²SCAN", "program": "dft", "known_error": "On oxides and halides in our tests, it missed measured formation enthalpies by 0.07 eV per atom and volumes by 1% on average. Its competing phases and elements may have used any of our builds. Put on one zero, their energies agreed within 0.13 meV per atom in nine of ten, but about one magnetic run in fifty ended in another state."}, "notes": ["The hull is built from a list of measured and predicted phases of these elements, in the same method. Most of those were relaxed by a learned potential and then loosely by DFT, which in a few left the potential's cell as it was.", "In our tests the cohesive energies of 22 transition metals missed by 0.4 eV per atom on average, and a compound carries its elements' errors in proportion.", "A label such as Ag1 counts that element's sites, in the structure's order.", "The formation energy is relative to fcc Ag, hcp Ru and O₂ molecules.", "Its gap is called direct or indirect in the zone of the magnetic cell, which is twice as large as the crystal's primitive cell and folds its bands.", "The calculation leaves out spin–orbit coupling, which is strong on Ru, and can change or remove the moments, and with them the order and any gap.", "r²SCAN can choose the wrong magnetic order, or give one to a crystal that really has none."], "caution": "Some of these results are doubtful; see the notes after them.", "values": {"formation_energy_eV_per_atom": -0.541, "energy_above_hull_meV_per_atom": 16, "cohesive_energy_eV_per_atom": 3.82, "band_gap_eV": 0.64, "gap_is_direct": false, "least_direct_gap_eV": 0.71, "density_g_per_cm3": 7.6, "volume_Å3_per_atom": 13.35, "magnetic_order": "antiferromagnetic", "kind_of_order_is_decided_in_this_method": true, "net_moment_μB_per_formula_unit": 0.0, "dimensions_of_bonding": 3, "is_polar": false, "nearest_neighbours_Å": {"Ru–O": 1.92, "Ag–O": 2.13}, "neighbours": {"Ag1": "4 O (2 at 2.30 and 2 at 2.46 Å) and 5 Ag (2 at 2.83, 2 at 3.09 and 1 at 3.18 Å)", "Ag2": "4 O (2 at 2.13 and 2 at 2.86 Å, the nearest two 160° apart) and 5 Ag (2 at 3.07, 2 at 3.09 and 1 at 3.18 Å) [2 more O at 3.35 Å]", "Ag3": "6 O (2 at 2.37, 2 at 2.53 and 2 at 2.63 Å) and 2 Ag at 3.07 Å", "Ru": "6 O (2 at 1.92, 2 at 1.96 and 2 at 2.00 Å) [RuO₆ octahedron, angles 81 to 94°]", "O1": "1 Ru at 1.92 Å and 4 Ag at 2.13 to 2.53 Å", "O2": "2 Ru at 1.96 and 2.00 Å (99° apart) and 3 Ag (1 at 2.37, 1 at 2.63 and 1 at 2.86 Å)"}, "shortest_distances_of_other_pairs_Å": {"Ru–Ru": 3.02, "Ag–Ru": 3.37}, "lowest_mixture_of_other_formulas": [{"formula": "AgRuO3", "space_group": "R-3c", "share_of_atoms": 0.625, "formation_energy_eV_per_atom": -0.802, "structure_is_from": "our own calculations"}, {"formula": "Ag2O", "space_group": "Pn-3m", "share_of_atoms": 0.375, "formation_energy_eV_per_atom": -0.148, "structure_is_from": "the Materials Project"}], "energy_above_that_mixture_meV_per_atom": 16}, "measured": ["Measured at an unlisted temperature: a = 7.008 Å and c = 8.652 Å (Klein and Jansen, Acta Crystallographica C, 2004; COD 2014613). The relaxed volume is 0.5% larger. In the measured cell, the relaxed fractional coordinates put every atom within 0.14 Å of its measured place.", "Measured: volume 13.28 Å³/atom (293 K, diffraction)."], "structure": {"cell": {"a": 7.138, "c": 8.384}, "sites": [["Ag", "4a", 0, 0.1888, 0], ["Ag", "4a", 0, 0.743, 0], ["Ag", "4b", 0.5, 0.7996, 0], ["Ru", "4b", 0.5, 0.2844, 0], ["O", "8d", 0.0967, 0.3077, 0.7369], ["O", "8d", 0.3063, 0.486, 0.9829]], "relaxed_in": "r²SCAN", "before_relaxation": {"source": "a measured one from the Crystallography Open Database", "space_group": "P4_122", "cell": {"a": 7.008, "c": 8.652}, "sites": [["Ag", "4a", 0, 0.2086, 0], ["Ag", "4a", 0, 0.7425, 0], ["Ag", "4b", 0.5, 0.7922, 0], ["Ru", "4b", 0.5, 0.2805, 0], ["O", "8d", 0.0905, 0.3063, 0.7341], ["O", "8d", 0.3059, 0.4872, 0.9752]]}}, "notes_on_the_results": {"notes": ["DFT reaches this structure both by itself and after a learned potential has taken the relaxation's first steps. No distortion of lower symmetry was looked for, except any that an order of spins or orbitals brings, so the crystal may be unstable against one.", "Through its 4 O, Ag1 shares edges with 2 Ag, and corners with 8 Ag (Ag–O–Ag 85 to 139°) and 4 Ru. Through its 4 O, Ag2 shares edges with 2 Ag and 2 Ru, and corners with 6 Ag (Ag–O–Ag 82 to 133°) and 2 Ru. Through its 6 O, Ag3 shares edges with 4 Ag and 4 Ru, and corners with 6 Ag (Ag–O–Ag 82 to 139°) and 2 Ru. Through its 6 O, Ru shares edges with 6 Ag and 2 Ru, and corners with 8 Ag.", "Another structure of this formula, one from the Materials Project in space group C2/c, lies 8 meV per atom above the crystal.", "The relaxed crystal is itself among the listed phases, one from the Materials Project, and the Materials Project or the COD lists a sample in its space group.", "Without a U, the gap in r²SCAN of a compound with moments on an open d shell can be several times too narrow."]}, "run_times": {"relaxation_and_ground_state": ["The learned potential PET-MAD, first guess at the structure, which DFT may not use (32 atoms): 18 s on 4 vCPUs (AMD EPYC).", "r²SCAN single point, 3 runs (32 atoms): from 37 s (48 k-points, light settings) to 61 s (36 k-points, spin-polarised) on 4 vCPUs (AMD EPYC), summing to 2.6 min.", "r²SCAN single point, 12 runs (spin-polarised): from 24 s (32 atoms, 48 k-points, light settings) to 92 s (64 atoms, 48 k-points) on 16 vCPUs (AMD EPYC), summing to 10 min.", "r²SCAN relaxation, 6 runs (spin-polarised): from 38 s (32 atoms, 36 k-points, 6 steps) to 2.6 min (64 atoms, 24 k-points, 7 steps) on 16 vCPUs (AMD EPYC), summing to 9.7 min.", "r²SCAN single point with band energies, 3 runs (64 atoms, 48 k-points, spin-polarised): from 2.0 min (bands at 6 k-points) to 3.6 min (bands at 25 k-points) on 16 vCPUs (AMD EPYC), summing to 7.8 min.", "Together these used 7.5 vCPU-hours."]}}